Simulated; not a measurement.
{"formula": "GeO2", "space_group": "P6_322", "property": "electric field gradients and quadrupole couplings", "method": {"name": "r²SCAN", "program": "dft", "known_error": "In our tests on 74 crystals, 83 quadrupole couplings of various elements lay typically 10% from the measured ones, and within 25% four times in five, though small ones can be far off."}, "notes": ["The gradients are for atoms at rest. Vzz is the tensor's principal value of largest size. A coupling is the size of eQVzz/h, for the isotope's tabulated quadrupole moment Q (Stone, IAEA, INDC(NDS)-0833, 2021). A site's number counts its element's sites in the structure's order.", "The remaining notes are on the crystal's structure and ground state.", "The gap in r²SCAN is typically 20 to 30% too narrow, by our tests."], "structure": {"cell": {"a": 5.139, "c": 9.193}, "sites": [["Ge", "4f", "1/3", "2/3", 0.0632], ["O", "2c", "1/3", "2/3", 0.25], ["O", "6g", 0.3636, 0, 0]], "relaxed_in": "r²SCAN", "starting_structure": "a calculated one from the Alexandria database"}, "values": {"sites": {"Ge": {"Vzz_1e21_V_per_m2": 0.043, "asymmetry": 0.0, "isotope": "73Ge", "quadrupole_coupling_size_MHz": 0.203, "highest_NQR_line_MHz": 0.034}, "O1": {"Vzz_1e21_V_per_m2": 15.7, "asymmetry": 0.0, "Vzz_axis": "along c (towards a neighbouring Ge)", "isotope": "17O", "quadrupole_coupling_size_MHz": 9.69, "highest_NQR_line_MHz": 2.91}, "O2": {"Vzz_1e21_V_per_m2": 12.8, "asymmetry": 0.49, "Vzz_axis": "at 24° to its shortest bond (to Ge)", "isotope": "17O", "quadrupole_coupling_size_MHz": 7.92, "highest_NQR_line_MHz": 2.28}}}, "ground_state": {"method": "r²SCAN", "program": "dft", "energy_above_hull_meV_per_atom": 114, "magnetic_order": "none"}, "notes_on_the_results": {"notes": ["By Löwdin's projections, O1's p orbital along the axis of Vzz holds 1.48 electrons, and the two across it 1.84 each on average; O2's p orbital along the axis of Vzz holds 1.49 electrons, and the two across it 1.80 each on average. These counts move charge from anions to cations, so they compare only between sites with like neighbours, and to about 0.03 electron. In our tests such counts followed large changes of a gradient, but not always those of about 10%.", "The remaining notes are on the crystal's structure and ground state.", "The crystal lies 114 meV per atom above another structure of this formula, one from the Materials Project in space group P4_2/mnm."]}, "run_times": {"this_property": ["r²SCAN single point with electric field gradients (12 atoms, 256 k-points): 17 s on 4 vCPUs (Intel Xeon).", "r²SCAN single point (12 atoms, 256 k-points): 24 s on 4 vCPUs (Intel Xeon).", "Together these used 2.7 vCPU-minutes."]}}